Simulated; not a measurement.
{"formula": "HfZrNiIr", "space_group": "F-43m", "property": "orbital make-up of the electronic states", "method": {"name": "r²SCAN, with Löwdin's projections of the states", "program": "our DFT code", "known_error": "In our tests on 61 crystals, our DFT code and VASP agreed within 0.05 eV on a centre and 1 point on a share nine times in ten, but another choice of orbitals often changes a share by 10 to 60% of itself, and typically moves a centre by 0.1 eV, or by 0.3 for an early metal's d and 0.7 for a metal's p."}, "notes": ["Our DFT code projects the states on free atoms' orbitals, made orthogonal by Löwdin's method, and our own script averages over energy, so counts and shares are approximate.", "A shell's centre is the mean energy of the middle 80% of its filled states, over all its element's atoms, and its marks are the means around their 10% and 90% points. Its count includes its share of the bonds, so a formally empty shell has one too.", "Energies are from the Fermi level, and states are counted down to −12 eV, or −17 for Hf 5d and Zr 4d. A shell may have gaps between its marks, so its centre is a mean and needn't be a level. Weight in a distant band can pull a mark far out, and the centre too.", "Densities of states are of both spins, and are converged to about 5%, except beside narrow peaks and in dips. Those at the Fermi level are averaged over about 0.1 eV, so beside a steep edge they take in its tail.", "The rest of the states lies in shells that aren't named, such as most elements' outer s, or in no orbital, as between the atoms. Most metals' empty p shells aren't projected on, so their neighbours' counts and shares take in part of that weight.", "These states are calculated without spin–orbit coupling, which would split Hf 5d and Ir 5d."], "values": {"filled_shells": {"Hf 5d": {"electrons_per_atom": 3.0, "centre_eV": -3.15, "lower_mark_eV": -5.2, "upper_mark_eV": -0.6}, "Zr 4d": {"electrons_per_atom": 3.1, "centre_eV": -3.09, "lower_mark_eV": -5.2, "upper_mark_eV": -0.4}, "Ni 3d": {"electrons_per_atom": 8.9, "centre_eV": -2.06, "lower_mark_eV": -3.2, "upper_mark_eV": -0.8}, "Ir 5d": {"electrons_per_atom": 7.9, "centre_eV": -3.78, "lower_mark_eV": -4.9, "upper_mark_eV": -1.9}}, "states_at_the_fermi_level_per_eV_per_atom": 0.79, "mean_states_per_eV_per_atom_in_ranges_from_the_fermi_level": {"−1.5 to 0 eV": 0.61, "−0.3 to 0 eV": 0.78, "0 to 0.3 eV": 0.84, "0 to 1.5 eV": 1.04}, "shares_at_the_fermi_level_percent": {"Zr 4d": 27, "Hf 5d": 22, "Ni 3d": 21, "Ir 5d": 15, "the rest": 15}, "states_at_the_fermi_level_per_eV_per_atom_of_its_element": {"Hf 5d": 0.7, "Zr 4d": 0.85, "Ni 3d": 0.67, "Ir 5d": 0.49}}, "structure": {"cell": {"a": 6.471}, "sites": [["Hf", "4a", 0, 0, 0], ["Zr", "4b", 0.5, 0.5, 0.5], ["Ni", "4c", 0.25, 0.25, 0.25], ["Ir", "4d", 0.75, 0.75, 0.75]], "relaxed_in": "r²SCAN", "starting_structure": "a calculated one from the Alexandria database"}, "ground_state": {"method": "r²SCAN", "program": "our DFT code", "energy_above_hull_meV_per_atom": 82, "magnetic_order": "none"}, "notes_on_the_results": {"notes": ["Within 1.5 eV of the Fermi level the density of states, per eV and atom and averaged over about 0.1 eV, is highest (1.73) at the upper end of that range. Within 1.5 eV of the Fermi level it is lowest (0.29) at −1.20 eV."]}, "run_times": {"this_property": ["Our DFT code, r²SCAN single point with density of states (4 atoms, 10×10×10 k-mesh, 18×18×18 k-mesh for the density of states): 29 s on 4 vCPUs (AMD EPYC)."]}}